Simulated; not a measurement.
{"formula": "Tl2PbZrS4", "space_group": "C2/c", "property": "refractive index and optical absorption", "method": {"name": "r²SCAN+rVV10 by independent particles, moved to HSE06's gap, without excitons, local fields, phonons or spin–orbit coupling", "program": "dft", "known_error": "In our tests on 54 crystals with direct gaps over 1.2 eV, it missed the refractive index measured below the gap by 3% on average, while Abbe numbers were about a quarter too high, and absorption near the edge was often only half the measured."}, "notes": ["If p, d or f levels of Tl and Pb form a band edge, spin–orbit coupling mixes them, which can brighten a weak or forbidden transition, though not one that parity forbids, and can shrink the spread between polarisations.", "The onsets share the error of HSE06's gap. In our tests on 56 compounds of Tl, Pb or Bi, HSE06 without spin–orbit coupling missed the measured gap by 0.5 eV on average, and was usually too wide.", "Coordinates of k are in the reciprocal axes of the conventional cell.", "The remaining notes are on the crystal's structure and ground state.", "Without spin–orbit coupling, the gap in r²SCAN+rVV10 of a compound of Pb, Bi or Po can be far wider than the real one, as it is in PbTe and Bi₂Te₃.", "With spin–orbit coupling a gap in r²SCAN+rVV10 is usually too narrow, so it needn't be nearer the real one than the gap without."], "caution": "Some of these results are doubtful; see the notes after them.", "structure": {"cell": {"a": 15.431, "b": 8.226, "c": 6.776, "beta": 109.09}, "sites": [["Tl", "8f", 0.2492, 0.1257, 0.2324], ["Pb", "4e", 0, 0.8767, 0.25], ["Zr", "4e", 0, 0.3778, 0.25], ["S", "8f", 0.0971, 0.396, 0.0024], ["S", "8f", 0.107, 0.1606, 0.4651]], "relaxed_in": "r²SCAN+rVV10", "starting_structure": "a measured one from the Crystallography Open Database"}, "values": {"refractive_index_at_long_wavelengths": 3.01, "electronic_permittivity": 9.07, "refractive_index_at_589_nm": 3.44, "refractive_index_at_589_nm_by_polarisation": {"at 29° from c": 3.37, "at 10° from a": 3.46, "along b": 3.47}, "birefringence_at_long_wavelengths": 0.068, "birefringence_at_589_nm": 0.1, "abbe_number": null, "onset_of_direct_absorption_at_1_per_μm_eV": 2.4, "onset_above_band_gap_eV": 0.98, "onset_of_direct_absorption_at_10_per_μm_eV": 2.77, "direct_absorption_at_589_nm_per_μm": 0, "efficiency_of_an_ideal_solar_cell_0.5_μm_thick_by_direct_absorption_percent": 7.8}, "ground_state": {"method": "r²SCAN+rVV10", "program": "dft", "energy_above_hull_meV_per_atom": 0, "magnetic_order": "none"}, "notes_on_the_results": {"notes": ["Every transition is moved up by 0.47 eV, which makes the least direct gap 2.29 eV, as in HSE06. The band gap in HSE06 is 1.42 eV, and without phonons nothing is absorbed between the two.", "The transition across r²SCAN+rVV10's least direct gap, at the zone-boundary point k = (1, 0, 0), is weak: its Kane energy 2|p|²/m is 0.76 eV, as a mean over polarisations. The first transition at that point whose mean Kane energy is 1 eV or more lies 0.90 eV higher.", "Some polarisation reaches 1 per μm at 2.29 eV, and at 2.58 eV all of them do, a spread of 0.28 eV. The first polarisation lies at 16° from a and the last at 36° from c, 90° apart.", "Up to 9 eV, the mean ε₂, smoothed, has a peak of 15 at 4.6 eV.", "The mean index rises by 0.5644 from 656 to 486 nm, for an Abbe number of 4.3, which doesn't count, since the crystal absorbs at or near those wavelengths.", "Sunlight (AM1.5G) offers 32.0 mA/cm² above the band gap of 1.42 eV, of which a film 500 nm thick on a mirror, with no reflection at its front, absorbs 7.8 by direct transitions. With only the radiative loss of a perfect absorber with that gap, a film's efficiency would be 7.8%. With so indirect a gap a real film also absorbs with a phonon's help, as silicon does, and could be far more efficient.", "Spin–orbit coupling, which is left out, narrows the least direct gap by 0.11 eV, and may move the onsets by as much."]}, "run_times": {"this_property": ["HSE06 single point with band energies (16 atoms, 48 k-points, bands at 4 k-points): 34 s on 32 vCPUs (AMD EPYC).", "r²SCAN+rVV10 single point with independent-particle optics, 2 runs (16 atoms, 48 k-points): 37 s (1 k-point for the optics, 39 empty bands) and 8.0 min (84 empty bands) on 4 vCPUs (AMD EPYC).", "Together these used 53 vCPU-minutes."]}}